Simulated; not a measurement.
{"formula": "Mg2ZnS3", "space_group": "Cc", "property": "surface energy and band edges", "of": {"face": "(3 3 -1)", "terminations": ["Mg2ZnS3, with Mg2ZnS3 at 1.97 Å beneath it as cut", "Mg2ZnS3, with Mg2ZnS3 at 1.97 Å beneath it as cut"]}, "method": {"name": "r²SCAN on a slab, with HSE06 for the band edges that are marked so", "program": "dft", "known_error": "In our tests on ten faces, ionisation energies were on average 0.4 eV off in HSE06 and 0.8 in r²SCAN, and up to 1.1 and 1.7 too low (MgO), and seven faces' affinities 0.3 and 0.4 eV off on average, and up to 0.9 and 1.2; the surface energy is untested."}, "notes": ["The band edges are the crystal's own, and leave out the face's states in the gap, which either side may hold.", "The cut breaks 6.1 Mg–S (2.44 to 2.46 Å) and 3.0 Zn–S (2.35 Å) bonds per nm², for the two new faces together.", "The slab's two sides end in the same planes, but their atoms may lie differently, so its energy and stress are their means, and any pair of numbers has one for each.", "The slab is bare and stoichiometric. A learned potential (PET-OMat) chose its cut and starting positions, from which r²SCAN relaxed it, with its middle held. A reconstruction may have been missed.", "The remaining notes are on the crystal's structure and ground state.", "The gap in r²SCAN is typically 20 to 30% too narrow, by our tests."], "values": {"mean_surface_energy_J_per_m2": 0.63, "ionisation_energy_eV": [6.65, 6.65], "electron_affinity_eV": [3.05, 3.05], "ionisation_energy_hse06_eV": [7.07, 7.07], "electron_affinity_hse06_eV": [2.98, 2.97], "filled_surface_states_above_valence_top_eV": 0.12, "mean_tensile_surface_stress_averaged_over_directions_N_per_m": 0.1, "outer_atoms_move_out_from_slab_middle_A": [{"S": 0.1, "Mg": -0.34, "Zn": -0.47}, {"S": 0.1, "Mg": -0.34, "Zn": -0.47}]}, "structure": {"cell": {"a": 6.821, "b": 11.833, "c": 6.811, "beta": 109.32}, "sites": [["Mg", "4a", 0, 0.0836, 0], ["Mg", "4a", 0.001, 0.2529, 0.5003], ["Zn", "4a", 0.0017, 0.4187, 0.0016], ["S", "4a", 0.3662, 0.4156, 0.1202], ["S", "4a", 0.3795, 0.2439, 0.6211], ["S", "4a", 0.3816, 0.0777, 0.1346]], "relaxed_in": "r²SCAN", "starting_structure": "a calculated one from the Alexandria database", "slab": {"atoms": 108, "thickness_A": 17.7, "surface_cell": {"a": 6.83, "b": 19.28, "gamma": 90.1}}}, "ground_state": {"method": "r²SCAN", "program": "dft", "energy_above_hull_meV_per_atom": 31, "magnetic_order": "none"}, "run_times": {"this_property": ["The learned potential PET-OMat, first guess at the structure, which DFT may not use (12 atoms): 8 s on 4 vCPUs (AMD EPYC).", "The learned potential PET-OMat, screening and relaxations of candidate slabs, 3 runs (at most 128 atoms): from 44 s (1 face) to 5.8 min (15 faces) on 16 vCPUs (AMD EPYC), summing to 8.2 min.", "r²SCAN relaxation in a fixed cell, 7 runs (cell with vacuum): from 11 s (24 atoms, 9 k-points, 4 steps) to 1.8 min (36 atoms, 36 k-points, 4 steps) on 16 vCPUs (AMD EPYC), summing to 5.7 min.", "r²SCAN single point, 8 runs: from 9 s (12 atoms, 45 k-points) to 64 s (24 atoms, 9 k-points, cell with vacuum) on 4 vCPUs, summing to 3.9 min.", "r²SCAN single point, 12 runs: from 14 s (72 atoms, 2 k-points, cell with vacuum) to 4.6 min (72 atoms, 40 k-points, cell with vacuum) on 16 vCPUs, summing to 19 min.", "r²SCAN single point (72 atoms, 6 k-points, cell with vacuum): 4 s on one H100 GPU.", "r²SCAN single point with band energies, 2 runs (cell with vacuum): 49 s (36 atoms, 9 k-points, bands at 20 k-points) and 2.7 min (108 atoms, 6 k-points, bands at 11 k-points) on 16 vCPUs (AMD EPYC).", "r²SCAN single point with band energies (12 atoms, 3×3×3 k-mesh, bands at 1 k-point): 10 s on 4 vCPUs (AMD EPYC).", "HSE06 single point with band energies (12 atoms, 3×3×3 k-mesh, bands at 2 k-points): 15 s on 16 vCPUs (AMD EPYC).", "HSE06 single point, 3 runs (cell with vacuum): from 2.0 min (24 atoms, 4 k-points) to 12 min (72 atoms, 2 k-points) on 16 vCPUs (AMD EPYC), summing to 18 min.", "Together these used 15 vCPU-hours and 4 s of an H100.", "These runs were for 4 cuts of its faces together."]}}